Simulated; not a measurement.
{"formula": "Y2HfO5", "space_group": "Pnma", "property": "lattice thermal conductivity", "of": {"temperature_K": 600}, "method": {"name": "the phonons' Boltzmann equation with three-phonon, four-phonon and isotope scattering, and wave-like tunnelling between branches, on forces from r²SCAN", "program": "The DFT code, phono3py 4.13 and FourPhonon 1.3, with our own scripts for the force constants", "known_error": "In our tests near 300 K, some in PBEsol, crystals that were too anharmonic for this method or had imaginary modes came out at 0.3 to 4 times the measured value."}, "notes": ["The crystal is taken as perfectly ordered, and any mixing of its elements on one kind of site, as in a solid solution, would usually lower the conductivity, and greatly if their masses differ widely.", "An element's sites are numbered in the order in which the structure lists them.", "Wavevectors q are in the reciprocal axes of the conventional cell.", "The values leave out spin–orbit coupling.", "The remaining notes are on the crystal's structure and ground state.", "The gap in r²SCAN is typically 20 to 30% too narrow, by our tests."], "caution": "Some of these results are doubtful; see the notes after them.", "structure": {"cell": {"a": 7.484, "b": 3.73, "c": 15.696}, "sites": [["Y", "4c", 0.0967, 0.25, 0.0887], ["Y", "4c", 0.1374, 0.25, 0.7406], ["Hf", "4c", 0.1266, 0.25, 0.4285], ["O", "4c", 0.3033, 0.25, 0.3309], ["O", "4c", 0.3591, 0.25, 0.5041], ["O", "4c", 0.4077, 0.25, 0.1545], ["O", "4c", 0.3986, 0.25, 0.6795], ["O", "4c", 0.4051, 0.25, 0.9688]], "relaxed_in": "r²SCAN", "starting_structure": "a calculated one from the Materials Project"}, "values": {"conductivity_W_per_m_K": null}, "ground_state": {"method": "r²SCAN", "program": "dft", "energy_above_hull_meV_per_atom": 33, "magnetic_order": "none"}, "notes_on_the_results": {"notes": ["The conductivity isn't settled, since at 600 K the calculated widths of its phonons are on average 19.7% of their frequencies, counting none as over 100%, and we trust this perturbation theory only up to 8%. The fitted force constants give no imaginary phonon.", "The solution itself came to 1.59 W/(m K), as a mean over directions. That and the figures below may be far off, and count as no values. In our tests, crystals that were too anharmonic mostly came out at 0.4 to 0.9 times their measured conductivities, but CuI at 4 times. The force constants were fitted to the forces in 46 randomly displaced supercells, with Born charges found by perturbation theory with r²SCAN.", "By direction, the solution came to 1.74 W/(m K) along a, 1.62 along b and 1.40 along c.", "The heat capacity is 2.83 MJ/(m³ K). In displacements as large as classical thermal motion's, the cubic forces are 21% of the harmonic ones. The strongest bonds set that figure, which says little of a loosely held atom. Over all the modes, most of which carry little heat, the phonons' widths are on average 19.7% of their frequencies. Four-phonon collisions make 16% of the scattering of those that carry the heat.", "Half of the heat is carried by phonons below 46 cm⁻¹, and nine tenths below 573, in a spectrum that reaches 853. Half is carried by free paths of over 11 nm, in modes that hold 0.31% of the heat capacity. Half is carried by phonons that are faster than 3.1 km/s, and half by those that live longer than 3.7 ps. These medians follow whichever modes still carry the heat, so more scattering can raise them.", "By frequency, in steps of 100 cm⁻¹ from zero, the shares of the heat are 66, 9, 4, 3, 3, 5, 3 and 5%, with 1% above 800. By branch, counted from the lowest at each wavevector, the first 6 carry 13, 40, 5, 4, 3 and 0%, and the other 90 together 35%.", "These are the 8 modes with the largest shares of the heat on this mesh of 165 wavevectors, each with its number of equivalent wavevectors, its frequency, speed and lifetime, and their joint share: branch 2 at q = (1/5, 0, 0), ×2, 31 cm⁻¹, 3.4 km/s, 34 ps, 13.0%; branch 2 at q = (1/5, 0, 1/3), ×4, 39 cm⁻¹, 3.3 km/s, 13 ps, 7.5%; branch 2 at q = (0, 0, 1/3), ×2, 25 cm⁻¹, 3.5 km/s, 18 ps, 5.8%; branch 2 at q = (0, 1/11, 0), ×2, 29 cm⁻¹, 3.6 km/s, 10 ps, 3.8%; branch 2 at q = (1/5, 1/11, 1/3), ×8, 46 cm⁻¹, 3.0 km/s, 3.9 ps, 3.2%; branch 3 at q = (0, 0, 1/3), ×2, 43 cm⁻¹, 4.5 km/s, 5.5 ps, 2.9%; branch 1 at q = (1/5, 0, 1/3), ×4, 37 cm⁻¹, 3.0 km/s, 5.8 ps, 2.8%; branch 1 at q = (0, 0, 1/3), ×2, 23 cm⁻¹, 3.1 km/s, 9.8 ps, 2.5%. The modes nearest Γ also stand for the longer waves that the mesh misses, so their shares, and those of the lowest frequencies, depend on the mesh. The four-phonon rates are sampled at random, so the lifetime and share of a mode that is scattered mostly that way can be far off.", "It would be 13% higher without four-phonon scattering, the same with one isotope of each element, and the same by relaxation times. Tunnelling between modes gives 55% of it, or 0.87 W/(m K), which is left out of the shares of the heat above. Our own correction for the longest sound waves, which phono3py's mesh samples poorly, gives 9% of the conductivity. In grains of 100 nm, whose walls scatter every phonon, it is 1.44 W/(m K), or 91% as much. That includes 0.87 W/(m K) of tunnelling, which was calculated again with the walls' scattering added to the modes' widths. Of the heat in those grains, tunnelling aside, half is carried below 62 cm⁻¹ and nine tenths below 613, and the lowest three branches carry 48%. With tunnelling, the conductivity within such a grain is 1.49 W/(m K) along a, 1.56 along b and 1.27 along c. Tunnelling isn't calculated again for the mean values without four-phonon scattering and with one isotope of each element, but is held at 0.87 W/(m K).", "By the fitted force constants, the lowest optical mode at Γ is 60 cm⁻¹, moving the atoms mostly along a, with 49% of its kinetic energy on Y (32% on Y2 and 17% on Y1), 26% on Hf and 25% on O; and the lowest mode of the waves that double the cell, at q = (0, 0, 1/2), is 34 cm⁻¹, moving the atoms mostly along a, with 41% of its kinetic energy on Y (21% on Y2 and 20% on Y1), 40% on Hf and 19% on O. Under 40 cm⁻¹ the fit can be off by tens of cm⁻¹, and can hide a weak instability. A mode can be low because its atoms are heavy, so these shares needn't show which atom is held most loosely.", "At 600 K its phonons are strongly damped. Heat then also shifts their frequencies, which is left out, and can change the value by a third or more.", "A separate calculation of its harmonic spectrum, by frozen waves, found no imaginary mode at its own wavevectors.", "The remaining notes are on the crystal's structure and ground state.", "Learned potentials relaxed some other structures of this formula and put them higher, and DFT didn't calculate them, so one may still be lower."]}, "run_times": {"this_property": ["Drawing of randomly displaced supercells: 3 s on 4 vCPUs (Intel Xeon).", "r²SCAN single point, 50 runs: from 13 s (96 atoms, 4 k-points) to 43 s (160 atoms, 4 k-points) on 16 vCPUs (AMD EPYC), summing to 18 min.", "r²SCAN DFPT permittivity and Born charges with their ground state (32 atoms, 24 k-points, further k-points of its own for the field's response): 29 s on 16 vCPUs (AMD EPYC).", "phono3py and FourPhonon, phonon Boltzmann transport with three-phonon scattering and randomly sampled four-phonon processes, after a fit of force constants to given forces (32 atoms, 165 three-phonon q-points): 6.0 min on 16 vCPUs (AMD EPYC).", "Together these used 6.4 vCPU-hours."]}}